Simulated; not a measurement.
{"formula": "C19H16N2OS", "space_group": "P1", "property": "refractive index and optical absorption", "method": {"name": "r²SCAN+rVV10 by independent particles, moved to HSE06's gap, without excitons, local fields, phonons or spin–orbit coupling", "program": "dft", "known_error": "In our tests on three crystals of molecules or rare-gas atoms the refractive index was 6 to 9% too high, partly because their relaxed cells are denser than the measured ones."}, "notes": ["Local fields, which are strong in a molecule or a molecular ion, would lower the index most along its bonds, and can halve the birefringence, though they hardly changed a carbonate's.", "The onsets rest on HSE06's gap, which is too narrow in such crystals, and leave out excitons, which lower a real edge and so take back much of that error, or reverse it. In our two tests, that gap lay 0.3 and 0.4 eV above the measured edge of absorption.", "Coordinates of k are in the reciprocal axes of the conventional cell.", "The remaining notes are on the crystal's structure and ground state.", "In a crystal of molecules, the gap in r²SCAN+rVV10 was typically 35 to 45% narrower than by G₀W₀ in our tests."], "caution": "Some of these results are doubtful; see the notes after them.", "structure": {"cell": {"a": 4.389, "b": 6.881, "c": 12.756, "alpha": 76.65, "beta": 87.67, "gamma": 85.85}, "sites": [["C", "1a", 0, 0, 0], ["C", "1a", 0.002, 0.238, 0.3586], ["C", "1a", 0.1258, 0.6887, 0.945], ["C", "1a", 0.151, 0.8077, 0.0219], ["C", "1a", 0.2776, 0.496, 0.963], ["C", "1a", 0.3244, 0.7298, 0.1148], ["C", "1a", 0.4447, 0.425, 0.0542], ["C", "1a", 0.4684, 0.5419, 0.1308], ["C", "1a", 0.4999, 0.7127, 0.4285], ["C", "1a", 0.513, 0.6737, 0.5519], ["C", "1a", 0.5353, 0.8848, 0.5731], ["C", "1a", 0.6356, 0.9963, 0.7381], ["C", "1a", 0.6772, 0.896, 0.3902], ["C", "1a", 0.7048, 0.9932, 0.4736], ["C", "1a", 0.8106, 0.9713, 0.2898], ["C", "1a", 0.8155, 0.9339, 0.839], ["C", "1a", 0.8311, 0.0637, 0.9093], ["C", "1a", 0.8664, 0.1637, 0.4592], ["C", "1a", 0.9732, 0.1428, 0.2746], ["H", "1a", 0.0231, 0.097, 0.0548], ["H", "1a", 0.0829, 0.2029, 0.1974], ["H", "1a", 0.1338, 0.3693, 0.346], ["H", "1a", 0.258, 0.4089, 0.9029], ["H", "1a", 0.2619, 0.743, 0.4035], ["H", "1a", 0.3404, 0.8209, 0.1732], ["H", "1a", 0.3071, 0.9588, 0.5774], ["H", "1a", 0.3124, 0.6018, 0.5919], ["H", "1a", 0.5599, 0.2767, 0.0687], ["H", "1a", 0.5947, 0.5824, 0.3999], ["H", "1a", 0.6016, 0.4815, 0.2021], ["H", "1a", 0.7209, 0.4311, 0.6349], ["H", "1a", 0.715, 0.2111, 0.8884], ["H", "1a", 0.7953, 0.895, 0.2247], ["H", "1a", 0.8255, 0.7483, 0.7002], ["H", "1a", 0.8924, 0.2369, 0.5246], ["O", "1a", 0.7849, 0.5567, 0.5895], ["N", "1a", 0.6814, 0.8716, 0.6736], ["N", "1a", 0.9594, 0.7548, 0.8552], ["S", "1a", 0.3965, 0.2024, 0.7127]], "relaxed_in": "r²SCAN+rVV10", "starting_structure": "a measured one from the Crystallography Open Database"}, "values": {"refractive_index_at_long_wavelengths": 1.87, "electronic_permittivity": 3.48, "refractive_index_at_589_nm": 1.94, "refractive_index_at_589_nm_by_polarisation": {"at 30° from a": 1.7, "at 33° from c": 1.99, "at 53° from b": 2.11}, "birefringence_at_long_wavelengths": 0.328, "birefringence_at_589_nm": 0.409, "abbe_number": 13, "onset_of_direct_absorption_at_1_per_μm_eV": 3.34, "onset_above_band_gap_eV": 0.52, "onset_of_direct_absorption_at_10_per_μm_eV": 3.42, "direct_absorption_at_589_nm_per_μm": 0, "efficiency_of_an_ideal_solar_cell_0.5_μm_thick_by_direct_absorption_percent": 3.2}, "ground_state": {"method": "r²SCAN+rVV10", "program": "dft", "energy_above_hull_meV_per_atom": 185, "magnetic_order": "none"}, "notes_on_the_results": {"notes": ["Every transition is moved up by 0.86 eV, which makes the least direct gap 2.91 eV, as in HSE06. The band gap in HSE06 is 2.82 eV, and without phonons nothing is absorbed between the two.", "The transition across r²SCAN+rVV10's least direct gap, at the zone-boundary point k = (0, 0.5, 0), is weak: its Kane energy 2|p|²/m is 0.01 eV, as a mean over polarisations. The first transition at that point whose mean Kane energy is 1 eV or more lies 1.67 eV higher.", "Direct absorption that is under 1 per μm, but can still matter in a thick piece, begins at the least direct gap of 2.91 eV.", "Some polarisation reaches 1 per μm at 2.94 eV, but from 3.03 to 3.19 eV none does, and only at 4.01 eV do they all. The first polarisation lies at 20° from b and the last at 27° from a, 77° apart. In between, the strongest absorption falls back to 0.83 per μm, at 3.10 eV.", "Up to 10 eV, the mean ε₂, smoothed by 0.1 eV, has 6 peaks, of which the lowest in energy and the most prominent are 2.0 at 3.9 eV, 4.9 at 4.6 eV, 4.4 at 6.0 eV and 1.8 at 8.3 eV.", "Sunlight (AM1.5G) offers 2.9 mA/cm² above the band gap of 2.82 eV, of which a film 500 nm thick on a mirror, with no reflection at its front, absorbs 1.4 by direct transitions. With only the radiative loss of a perfect absorber with that gap, a film's efficiency would be 3.2%.", "A weaker band lies below the main absorption, and the onset at 1 per μm may be either's."]}, "run_times": {"this_property": ["HSE06 single point with band energies (39 atoms, 30 k-points, bands at 7 k-points): 45 s on 16 vCPUs (AMD EPYC).", "r²SCAN+rVV10 single point with independent-particle optics (39 atoms, 48 k-points, 150 bands, k·p interpolation between the k-points): 30 s on 16 vCPUs (AMD EPYC).", "r²SCAN+rVV10 single point with independent-particle optics (39 atoms, 48 k-points, 1 k-point for the optics, 51 empty bands): 25 s on 16 vCPUs (AMD EPYC).", "Together these used 27 vCPU-minutes."]}}